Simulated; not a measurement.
{"formula": "V2O5", "space_group": "Pnma", "property": "surface energy and band edges", "of": {"face": "(0 0 1)", "termination": "V, with 2 O (out of VO2) at 0.22 Å, O at 1.05 Å, V (out of VO2) at 1.24 Å and 2 O at 2.19 Å beneath it as cut"}, "method": {"name": "r²SCAN+rVV10 on a slab, with HSE06 for the band edges that are marked so", "program": "dft", "known_error": "In our tests on ten faces, ionisation energies were on average 0.4 eV off in HSE06 and 0.8 in r²SCAN, and up to 1.1 and 1.7 too low (MgO), and seven faces' affinities 0.3 and 0.4 eV off on average, and up to 0.9 and 1.2; the surface energy is untested."}, "notes": ["The band edges are the crystal's own, and leave out the face's states in the gap.", "Layers, chains or molecules can stay where the learned potential left them, with forces under the limit, so the outer atoms' moves are unsure.", "The cut isn't flat, but goes round some atoms.", "The cut breaks 3.8 V–O (1.77 Å) bonds per nm², for the two new faces together.", "The slab is bare and stoichiometric. A learned potential (PET-OMat) chose its cut and starting positions, from which r²SCAN+rVV10 relaxed it, with its middle held. A reconstruction may have been missed.", "The remaining notes are on the crystal's structure and ground state.", "A crystal with this formula and space group has been made, but this one began from another, predicted structure, and needn't have the same arrangement of atoms.", "In our tests on thirteen oxides of pentavalent V, the gap in r²SCAN was from 13% narrower than the measured one to 30% wider, and more often wider."], "caution": "Some of these results are doubtful; see the notes after them.", "structure": {"cell": {"a": 9.038, "b": 5.846, "c": 7.62}, "sites": [["V", "4c", 0.079, 0.25, 0.1822], ["V", "4c", 0.3211, 0.25, 0.8452], ["O", "4c", 0.192, 0.25, 0.7076], ["O", "4c", 0.2435, 0.25, 1.0592], ["O", "4c", 0.4378, 0.25, 0.4423], ["O", "8d", 0.0757, 0.4958, 0.316]], "relaxed_in": "r²SCAN+rVV10", "starting_structure": "a calculated one from the Materials Project", "slab": {"atoms": 84, "thickness_A": 22.9, "surface_cell": {"a": 5.85, "b": 9.04, "gamma": 90.0}}}, "values": {"surface_energy_J_per_m2": 0.33, "ionisation_energy_eV": 8.4, "electron_affinity_eV": 5.5, "ionisation_energy_hse06_eV": 9.16, "electron_affinity_hse06_eV": 5.09, "gap_at_face_eV": 2.76, "empty_surface_states_below_conduction_bottom_eV": 0.14, "tensile_surface_stress_averaged_over_directions_N_per_m": -0.7, "outer_atoms_move_out_from_slab_middle_A": {"V": -1.22}}, "measured": ["Measured on V2O5 (Pmmn): electron affinity 6.46 eV."], "ground_state": {"method": "r²SCAN+rVV10", "program": "dft", "energy_above_hull_meV_per_atom": 55, "magnetic_order": "none"}, "notes_on_the_results": {"notes": ["Relaxing moves V atoms by up to 1.3 Å, so the values are of a face that has rearranged, and may no longer end as it was cut.", "The remaining notes are on the crystal's structure and ground state.", "The crystal's relaxation moved far from the starting structure.", "The crystal lies 55 meV per atom above another structure of this formula, one from our own calculations in space group P4/n.", "Another structure of this formula, a measured one (COD 2020756) in space group Pmmn, lies 42 meV per atom below the crystal."]}, "run_times": {"this_property": ["The learned potential PET-OMat, first guess at the structure, which DFT may not use (28 atoms): 13 s on 4 vCPUs (AMD EPYC).", "The learned potential PET-OMat, screening and relaxations of candidate slabs, 4 runs: from 3.9 min (at most 128 atoms, 1 face) to 14 min (at most 128 atoms, 12 faces) on 16 vCPUs, summing to 32 min.", "r²SCAN+rVV10 relaxation in a fixed cell, 6 runs (cell with vacuum): from 19 s (84 atoms, 9 k-points, 4 steps) to 80 s (84 atoms, 6 k-points, 7 steps) on 16 vCPUs, summing to 4.8 min.", "r²SCAN+rVV10 single point, 10 runs: from 10 s (56 atoms, 12 k-points, cell with vacuum) to 96 s (140 atoms, 9 k-points, cell with vacuum) on 16 vCPUs, summing to 5.4 min.", "r²SCAN+rVV10 single point, 2 runs (28 atoms): 17 s (36 k-points) and 25 s (48 k-points) on 4 vCPUs (Intel Xeon).", "r²SCAN+rVV10 single point with band energies, 3 runs (cell with vacuum): from 61 s (84 atoms, 12 k-points, bands at 22 k-points) to 3.6 min (84 atoms, 12 k-points, bands at 18 k-points) on 16 vCPUs, summing to 5.9 min.", "r²SCAN+rVV10 single point with band energies, 2 runs (28 atoms, bands at 1 k-point): 26 s (24 k-points) and 28 s (36 k-points) on 4 vCPUs (Intel Xeon).", "HSE06 single point with band energies (28 atoms, 36 k-points, bands at 2 k-points): 34 s on 16 vCPUs (AMD EPYC).", "HSE06 single point, 3 runs (cell with vacuum): from 81 s (56 atoms, 6 k-points) to 2.9 min (84 atoms, 4 k-points) on 16 vCPUs (Intel Xeon), summing to 6.1 min.", "Together these used 15 vCPU-hours.", "These runs were for 3 cuts of its faces together."]}}